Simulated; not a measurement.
{"formula": "V6O13", "space_group": "Fmmm", "property": "band gap", "method": {"name": "HSE06, without phonons or spin–orbit coupling", "program": "dft", "known_error": "In our tests HSE06 left no gap in two magnets that are measured to have one of about 1 eV or more."}, "notes": ["The calculation keeps the crystal's symmetry, so it could miss a gap that needs orbitals or charges to order, or atoms to pair.", "The remaining notes are on the crystal's structure and ground state.", "A real form can lie above another if it is made at high pressure or temperature. DFT can also misrank two forms, as r²SCAN puts rutile above anatase, and hcp Co above bcc.", "r²SCAN+U can choose the wrong magnetic order, or give one to a crystal that really has none.", "A U can give moments to a compound with one d electron that really has none, as it does the metal SrVO₃, and VO₂, whose ions really pair."], "caution": "The crystal's structure or ground state is in some doubt; see the notes after the results.", "structure": {"cell": {"a": 3.681, "b": 11.822, "c": 19.855}, "sites": [["V", "8h", 0, 0.1485, 0], ["V", "16m", 0, 0.1472, 0.1819], ["O", "4a", 0, 0, 0], ["O", "8h", 0, 0.3209, 0], ["O", "8i", 0, 0, 0.1973], ["O", "16m", 0, 0.1517, 0.0993], ["O", "16m", 0, 0.1769, 0.2983]], "relaxed_in": "r²SCAN+U (U = 1 eV on V)", "starting_structure": "a calculated one from the Materials Project"}, "values": {"band_gap_eV": 0.0, "sizes_of_the_largest_moments_within_atomic_spheres_μB": {"V": 0.82, "O": 0.23}}, "measured": ["Measured on V6O13 (phase not stated): band gap 0.12 eV (100 K, insulating phase, approximate, angle-integrated photoemission gap, soft X-ray photoemission)."], "ground_state": {"method": "r²SCAN+U", "program": "dft", "energy_above_hull_meV_per_atom": 14, "band_gap_eV": 0.0, "magnetic_order": "antiferromagnetic", "kind_of_order_is_decided_in_this_method": false}, "notes_on_the_results": {"notes": ["The remaining notes are on the crystal's structure and ground state.", "The crystal lies 14 meV per atom above another structure of this formula, a measured one (COD 1542187) in space group C2/m.", "The magnetic order is undecided, since the lowest states are too close to rank with confidence.", "The crystal comes out as a metal with its U, which suits insulators: a U favours moments, and an order of charges or orbitals that would open a gap can be missed."]}, "run_times": {"this_property": ["HSE06 single point with band energies, 2 runs (38 atoms, 54 k-points, bands at 3 k-points, spin-polarised): 9.8 to 21 min each on 32 vCPUs (AMD EPYC).", "PBEsol+U single point, 4 runs (38 atoms, 12 k-points, spin-polarised): 41 s to 14 min each on 4 vCPUs (Intel Xeon), summing to 26 min.", "PBEsol+U search for the lowest filling of the orbitals (38 atoms, 12 k-points, spin-polarised, light settings): 6.9 min on 4 vCPUs (Intel Xeon).", "Together these used 18 vCPU-hours."]}}